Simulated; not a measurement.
{"formula": "CuRuO3F", "space_group": "P-1", "property": "relaxed structure and formation energy", "method": {"name": "r²SCAN", "program": "dft", "known_error": "On oxides and halides in our tests, it missed measured formation enthalpies by 0.07 eV per atom and volumes by 1% on average. Its competing phases and elements may have used any of our builds. Put on one zero, their energies agreed within 0.13 meV per atom in nine of ten, but about one magnetic run in fifty ended in another state."}, "notes": ["A learned potential took the relaxation's first steps, and DFT finished it. No distortion of lower symmetry was looked for, except any that an order of spins or orbitals brings, so the crystal may be unstable against one.", "The hull is built from a list of measured and predicted phases of these elements, in the same method. Most of those were relaxed by a learned potential and then loosely by DFT, which in a few left the potential's cell as it was.", "In our tests the cohesive energies of 22 transition metals missed by 0.4 eV per atom on average, and a compound carries its elements' errors in proportion.", "A label such as O1 counts that element's sites, in the structure's order.", "The formation energy is relative to fcc Cu, hcp Ru, O₂ molecules and F₂ molecules.", "Our list of phases has no other structure of this formula, so none was compared.", "r²SCAN binds monovalent Cu in oxides too weakly against divalent Cu and the metal, by about 0.1 eV for each Cu atom in our test against measurement. So it makes Cu₂O unstable against CuO and Cu, though the real one is stable.", "Its gap is called direct or indirect in the zone of the magnetic cell, which is twice as large as the crystal's primitive cell and folds its bands.", "The calculation leaves out spin–orbit coupling, which is strong on Ru, and can change or remove the moments, and with them the order and any gap.", "r²SCAN can choose the wrong magnetic order, or give one to a crystal that really has none."], "caution": "Some of these results are doubtful; see the notes after them.", "structure": {"cell": {"a": 3.782, "b": 6.406, "c": 6.392, "alpha": 63.68, "beta": 85.61, "gamma": 81.61}, "sites": [["Cu", "2i", 0.2151, 0.3464, 0.2058], ["Ru", "2i", 0.2438, 0.1631, 0.7926], ["O", "2i", 0.189, 0.4054, 0.886], ["O", "2i", 0.2446, 0.9108, 0.146], ["O", "2i", 0.2664, 0.3514, 0.489], ["F", "2i", 0.3354, 0.8726, 0.7289]], "relaxed_in": "r²SCAN", "before_relaxation": {"source": "a calculated one from the Open Quantum Materials Database", "space_group": "P-1", "cell": {"a": 3.705, "b": 6.329, "c": 6.376, "alpha": 65.26, "beta": 87.45, "gamma": 83.15}, "sites": [["Cu", "2i", 0.2227, 0.3466, 0.2048], ["Ru", "2i", 0.2401, 0.1656, 0.7869], ["O", "2i", 0.201, 0.4145, 0.8843], ["O", "2i", 0.2483, 0.9153, 0.1403], ["O", "2i", 0.2595, 0.3591, 0.4881], ["F", "2i", 0.314, 0.8738, 0.7126]]}}, "values": {"formation_energy_eV_per_atom": -1.126, "energy_above_hull_meV_per_atom": 83, "cohesive_energy_eV_per_atom": 4.39, "band_gap_eV": 0.48, "gap_is_direct": false, "least_direct_gap_eV": 0.6, "density_g_per_cm3": 5.6, "volume_Å3_per_atom": 11.44, "magnetic_order": "antiferromagnetic", "kind_of_order_is_decided_in_this_method": true, "net_moment_μB_per_formula_unit": 0.0, "dimensions_of_bonding": 3, "is_polar": false, "nearest_neighbours_Å": {"Ru–O": 1.78, "Cu–O": 1.85, "Cu–F": 1.98}, "neighbours": {"Cu": "3 O (1 at 1.85, 1 at 1.91 and 1 at 1.95 Å) and 2 F at 1.98 and 2.58 Å", "Ru": "5 O at 1.78 to 2.12 Å and 1 F at 2.05 Å [RuO₅F octahedron, uneven bonds, angles 76 to 106°]", "O1": "1 Ru at 1.88 Å and 2 Cu at 1.91 and 1.95 Å", "O2": "3 Ru (1 at 1.94, 1 at 1.95 and 1 at 2.12 Å)", "O3": "1 Ru at 1.78 Å and 1 Cu at 1.85 Å (Ru–O–Cu 139°)", "F": "2 Cu at 1.98 and 2.58 Å and 1 Ru at 2.05 Å"}, "shortest_distances_of_other_pairs_Å": {"Cu–Cu": 2.93, "Ru–Ru": 3.14, "Cu–Ru": 3.32}, "lowest_mixture_of_other_formulas": [{"formula": "CuRu2O6", "space_group": "P4_2/mnm", "share_of_atoms": 0.75, "formation_energy_eV_per_atom": -1.001, "structure_is_by_analogy": true}, {"formula": "CuF2", "space_group": "P2_1/c", "share_of_atoms": 0.25, "formation_energy_eV_per_atom": -1.833, "structure_is_from": "the Materials Project"}], "energy_above_that_mixture_meV_per_atom": 83}, "notes_on_the_results": {"notes": ["Through its 3 O and 2 F, Cu shares an edge with 1 Cu, and corners with 2 Cu (Cu–F–Cu 111°) and 5 Ru. Through its 5 O and 1 F, Ru shares edges with 2 Ru, and corners with 5 Cu and 2 Ru (Ru–O–Ru 153°).", "Without a U, the gap in r²SCAN of a compound with moments on an open d shell can be several times too narrow."]}, "run_times": {"relaxation_and_ground_state": ["The learned potential PET-MAD, first guess at the structure, which DFT may not use (12 atoms): 12 s on 4 vCPUs (Intel Xeon).", "r²SCAN single point (12 atoms, 72 k-points, spin-polarised): 3.9 min on 4 vCPUs (AMD EPYC).", "r²SCAN single point, 4 runs (spin-polarised, light settings): from 34 s (12 atoms, 160 k-points) to 2.1 min (24 atoms, 80 k-points) on 16 vCPUs (AMD EPYC), summing to 5.6 min.", "r²SCAN relaxation, 7 runs (spin-polarised): from 26 s (24 atoms, 80 k-points, 6 steps) to 47 s (24 atoms, 80 k-points, 8 steps) on 16 vCPUs (AMD EPYC), summing to 4.1 min.", "r²SCAN single point, 38 runs (spin-polarised): from 8 s (12 atoms, 160 k-points, light settings) to 70 s (24 atoms, 180 k-points) on 16 vCPUs (AMD EPYC), summing to 9.2 min.", "r²SCAN single point (12 atoms, 160 k-points, light settings): 7 s on 4 vCPUs (AMD EPYC).", "r²SCAN single point with band energies, 3 runs (24 atoms, 180 k-points, spin-polarised): from 32 s (bands at 30 k-points) to 76 s (bands at 278 k-points) on 16 vCPUs (AMD EPYC), summing to 2.6 min.", "Together these used 6.0 vCPU-hours."]}}